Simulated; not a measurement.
{"material": "amorphous SiO₂/largely crystalline HfO₂ with an oxide layer of 75% Dy and 25% Sc", "family": "dipole layers between amorphous silica and largely crystalline hafnia", "design": {"dopant": "Sc", "codopant": "Dy", "share": 75}, "added_cations_1e14_per_cm2": {"Dy": 5.44, "Sc": 1.81}, "method": "Learned potentials made this structure. NEP89 quenched the two films, and PET-MAD relaxed them, and then, with every mass set to 25 u, melted the middle of the stack at 5000 K, held it at 3200 K for 4.5 ps, cooled it to 1400 K in 9 ps and then to 100 K, and relaxed it. r²SCAN in our DFT code at 500 eV (PAW, Γ point, dipole correction) then relaxed it for up to 12 steps, towards 0.12 eV/Å. Atoms tagged 0 stayed where the potentials put them, and those tagged 2 moved as one body. The undoped stacks' and crystalline oxides' values were calculated beforehand in our DFT code, with the same PAW files. A threshold shift is the vacuum step of a blank, which is the same stack with a layer of HfO₂, less this stack's. The learned potential is poor for open 4f shells, so it melted Y in place of Dy, and only the DFT relaxation tells the two apart. There Dy is trivalent, with its 4f electrons held in the core, so their levels are left out of the gap.", "check_against_measurements": "This method missed its check: for six elements, differences between mean shifts were 0.32 V off, where 0.25 was allowed and predicting no change gives 0.44. That supports a large change's direction, and not its size. The other quantities are unchecked. Measured with Dy alone, in other stacks: about −0.25 V from a 1 nm cap, of which an unknown share reached the interface (Van Elshocht et al., Journal of Vacuum Science and Technology B 27, 209, 2009). Measured with Sc alone, in other stacks: −0.05 V for a whole film of its oxide, with fixed charge taken out (Adachi et al., ECS Transactions 11(4), 157, 2007).", "limits": "There is no silicon channel, gate metal or fixed charge, and the layer was put at the interface by hand. The potentials have no explicit long-range electrostatics. PET-MAD's energies favour large dipoles more than r²SCAN's do, so it probably exaggerates differences between layers. The slab's free faces can set its gap. The melt's height is fixed by an assumed volume for each oxide, which the added thickness mostly repeats.", "note": "This is one small glass. Its step scatters from glass to glass by 0.6 to 1.2 V, depending on the layer, so only the mean of many is a prediction. A state's shares are as our DFT code divides it among the atoms, and another division would give other shares.", "caution": "Some of these results are doubtful; see the notes after them.", "zero_of_the_shifts": "The blank only adds HfO₂ to HfO₂, which should shift nothing, yet its vacuum step lies 0.26 ± 0.05 V from that of the stack with no layer, for an unknown cause. So the zero of these shifts is unsure by about that much, and those from the blank were mostly more negative than the measured ones.", "threshold_shift_of_all_cells_V": {"mean": -0.432, "standard_error": 0.078, "cells": 127, "mean_from_the_stack_with_no_layer": -0.169}, "r2SCAN": {"vacuum_step_hafnia_less_silica_eV": 0.202, "slab_gap_eV": 4.379, "highest_filled_state_shares": {"Si": 0.02, "O": 0.95, "Hf": 0.0, "Dy": 0.01, "Sc": 0.01}, "lowest_empty_state_shares": {"Si": 0.0, "O": 0.39, "Hf": 0.58, "Dy": 0.01, "Sc": 0.01}, "threshold_shift_V": -0.599, "largest_force_left_eV_per_angstrom": 0.207, "dopants": {"Dy": {"effective_coordination_number": 5.15, "oxygen_bond_angstrom": 2.253, "share_of_its_oxygens_on_Si": 0.32, "share_of_its_oxygens_on_Hf": 0.72}, "Sc": {"effective_coordination_number": 5.07, "oxygen_bond_angstrom": 2.065, "share_of_its_oxygens_on_Si": 0.36, "share_of_its_oxygens_on_Hf": 0.64}}, "Si_O_Si_bridges": 43, "oxygens_on_one_Si": 10, "O_O_bonds": 0}, "structure_from_the_learned_potentials": {"cell_angstrom": [10.5, 10.5, 30.0], "elements": "Si O O Si Si Si Si O O Si Si O Si O O O O O O Si O O Si O O O O Si O Si O Si O O O O O O Si O O O Si O Si O Si Si O Si O Si Si O O Si O O O O O O O Si O Si O O O O O O O O O O Hf O O O O O O Hf Hf O Hf Hf Hf Hf O Hf O O Hf Hf Hf O O O O O O Hf Hf O O O O O O O Hf O O Hf O O O O O Hf O Hf O O O O O O O Hf O Hf O Hf Hf O O O Hf O Hf Hf Dy Sc O Sc O O Dy O Dy O O O O O O O O Dy Dy Dy", "tags": "11100111110010101000110110011010100010101011100001110010100110110111010111121121121111111211121121112122112111212211122121112212122112112111221111111111111111111111", "positions_angstrom": [[8.812, 1.466, 12.98], [3.918, 5.35, 13.255], [4.266, 7.165, 11.209], [3.596, 3.694, 6.607], [5.059, 10.08, 8.427], [9.563, 5.263, 10.662], [3.325, 5.989, 11.901], [8.732, 0.19, 12.005], [8.534, 8.995, 14.565], [3.415, 10.15, 13.372], [6.963, 6.134, 8.194], [6.933, 4.547, 8.485], [9.726, 9.785, 11.044], [4.485, 0.013, 5.217], [6.428, 2.821, 10.546], [4.47, 0.942, 7.731], [7.055, 0.246, 16.011], [0.477, 1.61, 7.874], [4.698, 9.013, 7.279], [1.615, 8.083, 7.066], [2.034, 3.194, 12.484], [10.166, 5.987, 9.361], [4.222, 6.594, 6.56], [2.818, 0.752, 12.372], [8.753, 3.952, 10.231], [10.227, 4.294, 7.216], [6.672, 10.283, 8.594], [4.986, 8.565, 11.216], [6.673, 4.479, 12.606], [5.058, 1.201, 6.214], [1.924, 6.668, 12.275], [3.952, 9.093, 5.816], [10.197, 0.14, 9.75], [4.401, 7.62, 5.279], [2.312, 8.982, 5.857], [0.42, 6.954, 6.994], [4.641, 9.399, 12.58], [8.428, 6.353, 7.492], [3.03, 3.788, 9.506], [5.656, 6.439, 7.302], [0.28, 9.073, 11.978], [4.059, 3.789, 8.155], [4.095, 1.547, 15.638], [3.29, 2.377, 10.297], [7.483, 3.362, 9.435], [4.502, 2.638, 5.763], [7.608, 0.792, 7.695], [0.862, 3.185, 7.691], [8.03, 2.126, 8.566], [7.708, 7.612, 10.708], [4.345, 0.318, 14.561], [0.496, 3.609, 12.773], [9.959, 5.845, 7.733], [2.048, 3.235, 6.591], [8.779, 8.683, 10.286], [10.395, 0.1, 8.128], [6.832, 7.062, 9.49], [1.39, 3.783, 9.118], [3.802, 5.15, 5.959], [4.663, 9.491, 9.91], [2.748, 2.331, 15.255], [8.996, 0.065, 7.266], [9.134, 1.376, 14.584], [6.235, 3.02, 12.155], [0.916, 9.347, 7.867], [3.219, 2.253, 11.907], [7.248, 2.022, 13.026], [6.579, 8.304, 11.659], [6.688, 1.162, 6.379], [3.287, 4.958, 10.582], [2.917, 7.122, 7.475], [8.478, 6.327, 11.424], [4.032, 0.784, 17.089], [9.013, 6.646, 17.127], [6.5, 5.949, 18.915], [6.823, 0.338, 24.783], [5.306, 6.941, 20.181], [0.862, 8.407, 20.195], [8.753, 6.115, 23.143], [1.081, 6.402, 18.412], [1.354, 2.098, 18.01], [10.017, 4.074, 22.402], [4.323, 8.109, 18.747], [9.166, 10.109, 15.991], [9.909, 7.374, 18.823], [6.695, 6.92, 14.536], [5.333, 4.225, 18.539], [3.103, 1.472, 18.94], [0.286, 2.461, 21.45], [5.351, 5.915, 23.653], [9.132, 7.685, 20.94], [5.681, 2.455, 21.767], [5.917, 0.689, 19.1], [3.664, 9.506, 23.611], [7.184, 10.052, 20.021], [10.365, 5.997, 21.806], [7.69, 7.693, 22.437], [1.426, 3.848, 20.222], [3.597, 10.431, 20.594], [8.293, 4.548, 15.185], [6.736, 4.916, 24.627], [1.788, 4.782, 16.264], [0.456, 7.616, 22.907], [5.583, 9.957, 23.593], [2.79, 8.839, 19.754], [6.431, 8.495, 20.986], [7.497, 2.781, 22.693], [6.254, 6.19, 21.888], [10.098, 4.099, 17.461], [4.142, 5.227, 20.008], [2.075, 2.578, 22.528], [9.476, 5.483, 19.908], [2.828, 0.65, 22.356], [6.149, 7.985, 23.763], [3.996, 2.478, 20.578], [7.874, 5.7, 13.661], [3.612, 7.69, 21.27], [6.469, 0.37, 21.976], [4.709, 4.202, 22.63], [0.332, 3.942, 14.336], [3.597, 6.646, 24.155], [3.019, 4.213, 21.488], [0.958, 7.345, 15.513], [0.013, 0.565, 18.721], [8.632, 9.372, 23.054], [9.976, 0.906, 22.498], [9.53, 2.385, 19.81], [8.988, 2.502, 24.732], [6.653, 3.475, 20.174], [1.924, 5.741, 22.12], [4.544, 1.392, 23.179], [8.469, 3.895, 19.134], [7.189, 8.864, 18.361], [8.266, 1.031, 23.614], [10.073, 9.201, 17.711], [10.272, 9.371, 21.792], [8.39, 4.158, 23.828], [9.209, 10.271, 20.127], [1.336, 0.998, 20.404], [9.322, 1.333, 17.246], [2.547, 7.774, 22.911], [1.542, 9.705, 22.659], [1.478, 4.394, 18.23], [10.315, 5.658, 15.773], [6.418, 9.126, 14.312], [0.79, 7.759, 13.369], [0.652, 0.066, 15.666], [5.774, 9.986, 17.409], [5.255, 2.668, 15.523], [2.054, 10.104, 18.311], [7.452, 2.521, 15.814], [3.506, 3.363, 18.13], [0.593, 2.292, 15.869], [0.082, 4.831, 11.798], [5.378, 8.539, 16.116], [7.131, 3.534, 17.676], [9.728, 6.42, 13.941], [9.963, 2.418, 12.371], [4.698, 2.599, 12.511], [5.065, 5.274, 16.797], [2.42, 9.104, 14.031], [3.736, 4.489, 15.212], [6.643, 6.861, 16.846], [1.982, 9.038, 16.25]]}, "structure_after_r2SCAN": {"cell_angstrom": [10.5, 10.5, 30.0], "elements": "Si O O Si Si Si Si O O Si Si O Si O O O O O O Si O O Si O O O O Si O Si O Si O O O O O O Si O O O Si O Si O Si Si O Si O Si Si O O Si O O O O O O O Si O Si O O O O O O O O O O Hf O O O O O O Hf Hf O Hf Hf Hf Hf O Hf O O Hf Hf Hf O O O O O O Hf Hf O O O O O O O Hf O O Hf O O O O O Hf O Hf O O O O O O O Hf O Hf O Hf Hf O O O Hf O Hf Hf Dy Sc O Sc O O Dy O Dy O O O O O O O O Dy Dy Dy", "tags": "11100111110010101000110110011010100010101011100001110010100110110111010111121121121111111211121121112122112111212211122121112212122112112111221111111111111111111111", "positions_angstrom": [[8.857, 1.46, 12.954], [4.038, 5.375, 13.132], [4.415, 7.158, 11.113], [3.596, 3.694, 6.607], [5.059, 10.08, 8.427], [9.582, 5.29, 10.612], [3.422, 6.03, 11.81], [8.84, 0.107, 12.07], [8.608, 9.031, 14.829], [3.492, 10.197, 13.364], [6.963, 6.134, 8.194], [6.933, 4.547, 8.485], [9.828, 9.792, 11.03], [4.485, 0.013, 5.217], [6.43, 2.859, 10.532], [4.47, 0.942, 7.731], [7.08, 0.539, 15.876], [0.477, 1.61, 7.874], [4.698, 9.013, 7.279], [1.615, 8.083, 7.066], [2.017, 3.216, 12.455], [10.212, 6.019, 9.337], [4.222, 6.594, 6.56], [2.858, 0.779, 12.364], [8.781, 3.978, 10.182], [10.227, 4.294, 7.216], [6.672, 10.283, 8.594], [5.032, 8.607, 11.181], [6.842, 4.356, 12.696], [5.058, 1.201, 6.214], [2.043, 6.742, 12.174], [3.952, 9.093, 5.816], [10.215, 0.193, 9.745], [4.401, 7.62, 5.279], [2.312, 8.982, 5.857], [0.42, 6.954, 6.994], [4.658, 9.385, 12.556], [8.428, 6.353, 7.492], [3.032, 3.789, 9.494], [5.656, 6.439, 7.302], [0.457, 9.131, 11.895], [4.059, 3.789, 8.155], [4.271, 1.679, 15.5], [3.287, 2.386, 10.287], [7.495, 3.37, 9.43], [4.502, 2.638, 5.763], [7.608, 0.792, 7.695], [0.862, 3.185, 7.691], [8.03, 2.126, 8.566], [7.749, 7.692, 10.631], [4.485, 0.387, 14.488], [0.471, 3.629, 12.701], [9.959, 5.845, 7.733], [2.048, 3.235, 6.591], [8.915, 8.672, 10.252], [10.395, 0.1, 8.128], [6.863, 7.134, 9.43], [1.39, 3.783, 9.118], [3.802, 5.15, 5.959], [4.631, 9.538, 9.9], [2.886, 2.412, 15.155], [8.996, 0.065, 7.266], [9.178, 1.512, 14.545], [6.27, 2.972, 12.152], [0.916, 9.347, 7.867], [3.224, 2.282, 11.898], [7.24, 1.867, 12.916], [6.654, 8.474, 11.532], [6.688, 1.162, 6.379], [3.32, 4.987, 10.516], [2.917, 7.122, 7.475], [8.468, 6.354, 11.323], [4.323, 1.028, 16.996], [9.299, 6.842, 17.092], [6.788, 6.259, 18.643], [7.204, 0.665, 24.619], [5.706, 7.25, 19.997], [1.287, 8.619, 20.085], [9.133, 6.441, 22.979], [1.451, 6.622, 18.234], [1.626, 2.357, 17.852], [10.398, 4.401, 22.238], [4.792, 8.559, 18.617], [9.064, 10.236, 16.253], [10.285, 7.56, 18.73], [6.78, 7.112, 14.102], [5.62, 4.5, 18.409], [3.417, 1.776, 18.794], [0.644, 2.789, 21.302], [5.731, 6.242, 23.489], [9.538, 7.951, 20.798], [6.051, 2.809, 21.623], [6.169, 0.946, 18.95], [4.044, 9.833, 23.447], [7.576, 10.466, 19.822], [10.749, 6.316, 21.663], [8.07, 8.02, 22.273], [1.808, 4.127, 20.047], [3.95, 10.765, 20.438], [8.266, 4.993, 15.261], [7.116, 5.243, 24.463], [1.92, 4.91, 16.039], [0.836, 7.942, 22.743], [5.964, 10.284, 23.429], [3.186, 9.155, 19.62], [6.946, 8.796, 20.656], [7.877, 3.108, 22.53], [6.621, 6.543, 21.706], [10.302, 4.289, 17.327], [4.498, 5.569, 19.852], [2.455, 2.904, 22.364], [9.84, 5.712, 19.773], [3.208, 0.976, 22.192], [6.529, 8.312, 23.599], [4.39, 2.83, 20.368], [7.989, 5.811, 13.483], [4.043, 8.024, 21.124], [6.849, 0.697, 21.812], [5.089, 4.528, 22.466], [0.216, 3.982, 14.246], [3.977, 6.973, 23.991], [3.382, 4.535, 21.318], [1.057, 7.426, 15.39], [0.375, 0.822, 18.611], [9.012, 9.699, 22.89], [10.356, 1.233, 22.334], [9.853, 2.689, 19.707], [9.368, 2.828, 24.568], [7.0, 3.806, 20.035], [2.304, 6.067, 21.957], [4.924, 1.719, 23.016], [8.8, 4.152, 18.949], [7.824, 9.512, 17.996], [8.646, 1.357, 23.45], [10.485, 9.365, 17.685], [10.66, 9.678, 21.655], [8.77, 4.484, 23.664], [9.609, 10.566, 20.023], [1.698, 1.318, 20.251], [9.511, 1.556, 17.255], [2.927, 8.1, 22.747], [1.922, 10.031, 22.495], [1.747, 4.598, 18.03], [10.421, 5.795, 15.646], [6.596, 9.351, 14.212], [0.934, 7.83, 13.312], [0.636, 0.219, 15.669], [5.948, 10.117, 17.332], [5.396, 2.826, 15.299], [2.369, 10.38, 18.204], [7.548, 2.737, 15.687], [3.761, 3.67, 17.938], [0.701, 2.385, 15.768], [0.107, 4.877, 11.741], [5.8, 8.612, 16.027], [7.368, 3.735, 17.555], [9.839, 6.542, 13.779], [9.943, 2.442, 12.256], [4.71, 2.637, 12.479], [5.336, 5.42, 16.586], [2.478, 9.211, 14.07], [3.905, 4.597, 15.117], [7.037, 6.833, 16.436], [1.883, 9.18, 16.253]]}, "notes_on_the_results": {"known_limit": "Where our DFT code holds a lanthanide's 4f shell in the core, it uses pslibrary's PAW files with an added f projector. That projector was set by agreement with VASP, so a repeat in VASP isn't wholly independent. "}, "run_times": ["melt and quench of 2 cells with the learned potential PET-MAD, 64 runs (164 atoms): 2,870 to 5,125 s each on 4 vCPUs (AMD EPYC).", "r²SCAN relaxation in our DFT code, 128 runs (164 atoms): 122 to 1,159 s each on 16 vCPUs (AMD EPYC, Intel Xeon).", "HSE06 single point in our DFT code, 4 runs (164 atoms): 461 to 818 s each on 16 vCPUs (AMD EPYC, Intel Xeon)."]}